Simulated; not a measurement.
{"formula": "Cs2MnCl4F2", "space_group": "I4/mmm", "property": "magnetic ground state among collinear orders", "method": {"name": "r²SCAN+U+rVV10 (U = 1.7 eV on Mn)", "program": "dft", "known_error": "On oxides and halides with a U in our tests, it told rightly whether a magnet has a net moment or is an antiferromagnet in 158 of 184, missed measured ordered moments by 0.3 μB on average, and gave an order to 10 of 11 that really have none. Its competing phases and elements may have used any of our builds. Put on one zero, their energies agreed within 0.13 meV per atom in nine of ten, but about one magnetic run in fifty ended in another state."}, "notes": ["The moments are spins alone, and a site's is that within a sphere whose radius is about 0.4 of its atom's shortest bond.", "In our tests on five chlorides and bromides, the gap in r²SCAN with a U was up to 1.5 eV too narrow. We have tested no fluoride, whose gap may be several eV too narrow."], "caution": "Some of these results are doubtful; see the notes after them.", "structure": {"cell": {"a": 6.778, "c": 10.309}, "sites": [["Cs", "4d", 0, 0.5, 0.25], ["Mn", "2a", 0, 0, 0], ["Cl", "8h", 0.2393, 0.2393, 0], ["F", "4e", 0, 0, 0.1757]], "relaxed_in": "r²SCAN+U+rVV10 (U = 1.7 eV on Mn)", "starting_structure": "a calculated one, made by putting other elements into a structure from the Materials Project or the Crystallography Open Database and relaxing it with the learned potential PET-OMat"}, "values": {"magnetic_order": "antiferromagnetic", "kind_of_order_is_decided_in_this_method": true, "net_moment_μB_per_formula_unit": 0.0, "site_moments_μB": {"Mn": [2.68, -2.68], "Cl": [0.05, -0.05]}, "list_of_orders": [{"order": "the ground state's order (spins opposed in all of the Mn–Mn pairs at 6.78 Å and half at 7.04 Å)", "energy_meV_per_magnetic_atom": -3.3}, {"order": "spins opposed in half of the Mn–Mn pairs at 6.78 Å and half at 7.04 Å", "energy_meV_per_magnetic_atom": -1.9}, {"order": "spins opposed in none of the Mn–Mn pairs at 6.78 Å and all at 7.04 Å", "energy_meV_per_magnetic_atom": -0.2}, {"order": "parallel spins", "energy_meV_per_magnetic_atom": 0}]}, "ground_state": {"method": "r²SCAN+U+rVV10", "program": "dft", "energy_above_hull_meV_per_atom": 31}, "notes_on_the_results": {"notes": ["By their coarse meshes of k-points, the list's energies can be several meV off.", "The crystal's relaxation began in space group Fmmm with 9 atoms in the primitive cell, and ended within 0.03 Å of the higher symmetry of space group I4/mmm.", "Spins are opposed in all of the Mn–Mn pairs at 6.78 Å and in half at 7.04 Å. The spins form alternating (1 −1 0) layers, 4.8 Å apart. With its spins parallel, the net moment is 3.00 μB per formula unit, which counts the spin outside the spheres too.", "This is the lowest state found from five collinear starts. The list's distances and energies, per Mn, are from rougher runs with fewer k-points, on the structure relaxed from parallel spins. With the two compared states relaxed and with the full k-points, this state lies 3.3 meV per Mn below parallel spins. The list leaves out the state without moments, which lies at +3447."]}}